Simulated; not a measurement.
{"formula": "Al2TeSe2", "space_group": "I4_1md", "property": "point defect", "of": {"defect": "interstitial H"}, "method": {"name": "r²SCAN+rVV10 supercell at one k-point, searched from several starting structures in PBEsol, corrected for its size, and set against HSE06's band edges", "program": "VASP 6.6.1, with our DFT code for the band edges and the permittivity, and pydefect 0.10.1 for the correction", "known_error": "Hydrogen's levels were 0.07 eV from measured ones on average in eight semiconductors, though in wide gaps it came out deep where a shallow state is also seen; formation energies were 0.5 eV off for Schottky and Frenkel pairs, nearly all in halides, and a like calculation of neutral oxygen vacancies was 0.8 eV off."}, "notes": ["Charges from +1 to −1 were calculated, in a supercell of 50 atoms whose images lie 10.7 Å apart. There, at one mean-value k-point, away from Γ, VASP relaxed eleven defect structures with PBEsol, and then, with r²SCAN+rVV10, the best at each charge that the defect held. A relaxation stops, often at its first step in the second functional, once it is predicted to gain under 4 meV more in the first or 8 meV in the second, and that gain is counted. One that runs out of steps may have up to 50 meV left. The size correction (after Kumagai and Oba) uses a static permittivity of 6.8 to 8.1 by axis.", "Only its likeliest places were calculated, so a lower one may have been missed. Only the nearest neighbours are listed, so longer bonds may be left out. HSE06 often makes so wide a gap too narrow, by a few tenths of an eV or, in the widest, by over 2 eV, so levels may lie further from one edge or both than is given, and one just inside the true gap may be missed. The edges' error also passes into the formation energies of charged states, and of those with a shallow or localised carrier.", "The remaining notes are on the crystal's structure and ground state.", "The gap in r²SCAN+rVV10 is typically 20 to 30% too narrow, by our tests.", "With spin–orbit coupling a gap in r²SCAN+rVV10 is usually too narrow, so it needn't be nearer the real one than the gap without."], "structure": {"cell": {"a": 7.27, "c": 10.669}, "sites": [["Al", "8b", 0, 0.2213, 0], ["Te", "4a", 0, 0, 0.6017], ["Se", "8b", 0, 0.25, 0.2249]], "relaxed_in": "r²SCAN+rVV10", "starting_structure": "a calculated one, made by putting other elements into a structure from the Materials Project or the Crystallography Open Database and relaxing it with the learned potential PET-OMat"}, "values": {"host_band_gap_eV": 3.29, "stable_charges": [1, -1], "transition_levels": [{"charges": "+1/-1", "above_valence_band_eV": 1.39, "below_conduction_band_eV": 1.9}], "formation_energy_with_fermi_level_at_valence_band_top_eV": {"+1": 0.35, "-1": 3.13}, "formation_energy_with_fermi_level_in_mid_gap_eV": 1.49, "growth_for_these_energies": {"favours_the_defect": "most", "chemical_potentials_from_elements_at_0_K_eV": {"H": -0.71}, "in_equilibrium_with": ["H₂ gas at 1000 K and 1 bar"]}}, "ground_state": {"method": "r²SCAN+rVV10", "program": "our DFT code", "energy_above_hull_meV_per_atom": 0, "magnetic_order": "none"}, "notes_on_the_results": {"notes": ["Aligned by the mean electrostatic potential, HSE06's valence-band top lies 0.30 eV below r²SCAN+rVV10's, and its conduction-band bottom 0.10 eV above r²SCAN+rVV10's, whose gap is 2.88 eV with the supercell's settings. These values leave out spin–orbit coupling, which narrows the ground state's gap by 0.12 eV. Unless it is said below, a deep level stays put while those edges move, so its depth changes by that edge's shift.", "The level (+1/−1) takes more than one electron at once (negative U), and there the charge 0 lies 0.43 eV higher with its hole self-trapped (and its self-interaction taken out).", "At a charge of +1, it has 1 Te at 1.69 Å. At a charge of −1, it has 2 Al at 1.69 to 1.72 Å.", "The following capture's numbers are only for information, and aren't settled, since one of its two states is never stable. At a charge of 0 the defect can capture an electron from the conduction-band bottom, which frees 2.33 eV. The atoms then move, by 4.9 amu^½ Å in mass-weighted distance, and give 0.85 eV to phonons, so the emission peaks at 1.48 eV. Of that relaxation, 0.09 eV is the correction for the cell's size, mostly for the ions' polarisation beyond it. The motion and its forces are only those within the cell. By the forces that set off that motion, the phonons' mean energy is 80 meV, and so the Huang–Rhys factor is 11. That makes the band 0.61 eV wide at half its height in the cold, and 0.64 eV at 300 K. The two states' parabolas cross 0.64 eV up, which is the classical barrier to capture without light. Any error in HSE06's gap passes into these energies. This capture is at the level (0/−1), 0.96 eV above the valence-band top and 2.33 eV below the conduction-band bottom. That isn't among the levels above, since the state at a charge of 0 misses being stable by 0.43 eV where it comes nearest. In that state the hole traps itself. 45% of its orbital is on one Te, with 20% on one H and 10% on one Se, up to 4.6 Å away. The Te's 2 bonds to Al, of 2.56 to 2.63 Å, lengthen by 0.04 Å. At one H, the angle between its two bonds closes from 123° to 114°.", "With the Fermi level at the valence-band top, the formation energy is 2.17 eV at a charge of 0. By these runs that charge is never stable.", "H₂ is taken as no richer than at 1000 K and 1 bar, and all else is at 0 K. With the Fermi level less than 0.16 eV below the conduction-band bottom its energy is below zero, so it would form until it had pushed the Fermi level back."]}, "run_times": {"this_property": ["Our DFT code, r²SCAN single point, 2 runs (10 atoms): 10 s (75 k-points) and 13 s (5×5×5 k-mesh) on 4 vCPUs (AMD EPYC).", "Our DFT code, r²SCAN single point with band energies, 2 runs (10 atoms, 75 k-points): 21 s (bands at 43 k-points) and 21 s (bands at 28 k-points) on 4 vCPUs (AMD EPYC).", "Our DFT code, HSE06 single point with band energies (10 atoms, 75 k-points, bands at 2 k-points): 1.7 min on 16 vCPUs (Intel Xeon).", "Our DFT code, r²SCAN single point with band energies (10 atoms, 75 k-points, bands at 4 k-points): 13 s on 4 vCPUs (Intel Xeon).", "Our DFT code, r²SCAN DFPT Γ-point phonons, permittivity and Born charges with their ground state (10 atoms, 75 k-points, further k-points of its own for the field's response): 65 s on 16 vCPUs (Intel Xeon).", "pydefect, finite-size charge corrections, 20 runs: 1 to 3 s each on 4 vCPUs, summing to 43 s.", "Its runs, timed or not, include those on the perfect crystal, and any on an element, but not those behind its hull of competing phases."]}}